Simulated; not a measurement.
{"formula": "Ag5Pb2O6", "space_group": "P-31m", "property": "electric field gradients and quadrupole couplings", "method": {"name": "r²SCAN", "program": "dft", "known_error": "In our tests on 74 crystals, 83 quadrupole couplings of various elements lay typically 10% from the measured ones, and within 25% four times in five, though small ones can be far off."}, "notes": ["The gradients are for atoms at rest. Vzz is the tensor's principal value of largest size. A coupling is the size of eQVzz/h, for the isotope's tabulated quadrupole moment Q (Stone, IAEA, INDC(NDS)-0833, 2021). A site's number counts its element's sites in the structure's order.", "Spin–orbit coupling is left out, which can move the gradients at and beside Pb. In our tests it moved some heavy elements' by next to nothing, and Bi's in Bi₂Se₃ by over half.", "We haven't compared a gradient at Pb with measurement, so the known error doesn't cover it."], "caution": "Some of these results are doubtful; see the notes after them.", "values": {"sites": {"Ag1": {"Vzz_1e21_V_per_m2": 12.8, "asymmetry": 0.0}, "Ag2": {"Vzz_1e21_V_per_m2": -17.8, "asymmetry": 0.05}, "Pb": {"Vzz_1e21_V_per_m2": 4.8, "asymmetry": 0.0}, "O": {"Vzz_1e21_V_per_m2": -5.05, "asymmetry": 0.03, "Vzz_axis": "at 57° to its shortest bond (to Ag)", "isotope": "17O", "quadrupole_coupling_size_MHz": 3.13, "highest_NQR_line_MHz": 0.937}}}, "structure": {"cell": {"a": 5.947, "c": 6.469}, "sites": [["Ag", "2e", 0, 0, 0.2253], ["Ag", "3f", 0.5, 0, 0], ["Pb", "2d", "1/3", "2/3", 0.5], ["O", "6k", 0.3783, 0, 0.3086]], "relaxed_in": "r²SCAN", "starting_structure": "a measured one from the Crystallography Open Database"}, "ground_state": {"method": "r²SCAN", "program": "dft", "energy_above_hull_meV_per_atom": 0, "magnetic_order": "none"}, "notes_on_the_results": {"notes": ["Among the atoms of O, Vzz lies along 3 different directions.", "By Löwdin's projections, O's p orbital along the axis of Vzz holds 1.78 electrons, and the two across it 1.61 each on average. These counts move charge from anions to cations, so they compare only between sites with like neighbours, and to about 0.03 electron. In our tests an imbalance of under 0.2 electron followed the gradient poorly.", "At Ag1, Ag2 and Pb, a coarser mesh of k-points may change the gradient by up to a quarter, or by 0.04 × 10²¹ V/m² where it is small."]}, "run_times": {"this_property": ["r²SCAN single point with electric field gradients, 2 runs (13 atoms): 9 s (648 k-points) and 15 s (1,210 k-points) on 16 vCPUs (AMD EPYC).", "r²SCAN single point (13 atoms, 648 k-points): 12 s on 16 vCPUs (AMD EPYC).", "Together these used 9.6 vCPU-minutes."]}}